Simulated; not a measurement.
{"formula": "Fe(H2PO4)3", "space_group": "R-3c", "property": "infrared spectrum", "method": {"name": "r²SCAN+U (U = 2.5 eV on Fe), from the harmonic vibrations at Γ and the Born charges, with those charges from Berry phases, and with the electronic permittivity in HSE06", "program": "dft", "known_error": "In our tests of r²SCAN on 200 measured infrared and Raman lines of 41 crystals, half of the frequencies were within 1.6% and nine in ten within 7%, soft ones worst, but no intensity was compared with a measurement; none of those tests was on a magnet."}, "notes": ["In our tests HSE06's electronic permittivity was 5% below the measured one in MnO, and 7 to 25% below PBEsol+U's in four oxides.", "By symmetry, the optical modes are 10A1g + 21Eg, seen in Raman spectra alone; 11A2u + 22Eu, seen in infrared spectra alone; and 11A1u + 11A2g, seen in neither.", "Only a few kinds of bond are examined in naming a mode's motion, so it may also stretch others.", "The lines are at their harmonic, transverse frequencies, and a negative one is imaginary. Stability away from Γ wasn't calculated. Intensities are areas, averaged over directions and for a mole of the formula as it's written. A relative one has the largest as 100, and is null where symmetry forbids the line. Brackets give the direction of the field that is absorbed. Only the main shares of the kinetic energy are given.", "Harmonic stretches of bonds to H lie several per cent above the real ones.", "The remaining notes are on the crystal's structure and ground state.", "In our tests on oxides, the gap in r²SCAN with a U missed measured ones by 0.5 eV on average, and was about as often too wide as too narrow.", "r²SCAN+U can choose the wrong magnetic order, or give one to a crystal that really has none."], "caution": "Some of these results are doubtful; see the notes after them.", "structure": {"cell": {"a": 9.043, "c": 22.833}, "sites": [["Fe", "6b", 0, 0, 0], ["H", "36f", 0.1398, 0.2626, 0.386], ["P", "18e", 0.4537, 0, 0.25], ["O", "36f", 0.0634, 0.4235, 0.5369], ["O", "36f", 0.0546, 0.2017, 0.0516]], "relaxed_in": "r²SCAN+U (U = 2.5 eV on Fe)", "starting_structure": "a calculated one from the Materials Project"}, "values": {"infrared_active_lines": 33, "strongest_line_cm-1": 3619, "its_intensity_km_per_mol": 3402, "total_intensity_km_per_mol": 16226, "highest_polar_longitudinal_frequency_cm-1": 3642, "lines": [{"frequency_cm-1": -18, "symmetry": "Eu (⊥ c)", "relative_intensity": 0, "raman_active": false, "kinetic_energy": "O 85%", "motion": "turns H₂PO₄ groups"}, {"frequency_cm-1": 30, "symmetry": "Eg", "relative_intensity": null, "raman_active": true, "kinetic_energy": "O 87%", "motion": "turns H₂PO₄ groups"}, {"frequency_cm-1": 30, "symmetry": "A2u (∥ c)", "relative_intensity": 0, "raman_active": false, "kinetic_energy": "O 90%", "motion": "turns H₂PO₄ groups"}, {"frequency_cm-1": 31, "symmetry": "A2g", "relative_intensity": null, "raman_active": false, "kinetic_energy": "O 90%", "motion": "turns H₂PO₄ groups"}, {"frequency_cm-1": 68, "symmetry": "Eu (⊥ c)", "relative_intensity": 2, "raman_active": false, "kinetic_energy": "O 86%", "motion": "turns H₂PO₄ groups"}, {"frequency_cm-1": 79, "symmetry": "Eg", "relative_intensity": null, "raman_active": true, "kinetic_energy": "O 73%, P 22%", "motion": "shifts H₂PO₄ groups"}, {"frequency_cm-1": 83, "symmetry": "A1u", "relative_intensity": null, "raman_active": false, "kinetic_energy": "O 68%, P 30%", "motion": "shifts H₂PO₄ groups"}, {"frequency_cm-1": 94, "symmetry": "A1g", "relative_intensity": null, "raman_active": true, "kinetic_energy": "O 66%, P 32%", "motion": "shifts H₂PO₄ groups"}, {"frequency_cm-1": 127, "symmetry": "Eu (⊥ c)", "relative_intensity": 0, "raman_active": false, "kinetic_energy": "O 71%, P 24%", "motion": "shifts H₂PO₄ groups"}, {"frequency_cm-1": 129, "symmetry": "A2u (∥ c)", "relative_intensity": 2, "raman_active": false, "kinetic_energy": "O 82%"}, {"frequency_cm-1": 146, "symmetry": "Eg", "relative_intensity": null, "raman_active": true, "kinetic_energy": "O 73%, P 22%", "motion": "shifts H₂PO₄ groups"}, {"frequency_cm-1": 148, "symmetry": "Eu (⊥ c)", "relative_intensity": 0, "raman_active": false, "kinetic_energy": "O 69%, P 19%", "motion": "shifts H₂PO₄ groups"}, {"frequency_cm-1": 153, "symmetry": "A1u", "relative_intensity": null, "raman_active": false, "kinetic_energy": "O 72%, Fe 17%", "motion": "turns H₂PO₄ groups"}, {"frequency_cm-1": 160, "symmetry": "A2g", "relative_intensity": null, "raman_active": false, "kinetic_energy": "O 81%", "motion": "shifts H₂PO₄ groups"}, {"frequency_cm-1": 160, "symmetry": "Eg", "relative_intensity": null, "raman_active": true, "kinetic_energy": "O 87%", "motion": "turns H₂PO₄ groups"}, {"frequency_cm-1": 163, "symmetry": "A1g", "relative_intensity": null, "raman_active": true, "kinetic_energy": "O 94%", "motion": "turns H₂PO₄ groups"}, {"frequency_cm-1": 177, "symmetry": "Eu (⊥ c)", "relative_intensity": 5, "raman_active": false, "kinetic_energy": "Fe 49%, O 42%"}, {"frequency_cm-1": 179, "symmetry": "Eg", "relative_intensity": null, "raman_active": true, "kinetic_energy": "O 76%, P 21%", "motion": "shifts H₂PO₄ groups"}, {"frequency_cm-1": 187, "symmetry": "A2g", "relative_intensity": null, "raman_active": false, "kinetic_energy": "O 71%, P 29%", "motion": "shifts H₂PO₄ groups"}, {"frequency_cm-1": 209, "symmetry": "A2u (∥ c)", "relative_intensity": 3, "raman_active": false, "kinetic_energy": "Fe 45%, O 41%"}, {"frequency_cm-1": 255, "symmetry": "Eu (⊥ c)", "relative_intensity": 0, "raman_active": false, "kinetic_energy": "Fe 74%, O 22%"}, {"frequency_cm-1": 273, "symmetry": "A1u", "relative_intensity": null, "raman_active": false, "kinetic_energy": "Fe 72%, O 26%"}, {"frequency_cm-1": 277, "symmetry": "Eg", "relative_intensity": null, "raman_active": true, "kinetic_energy": "O 92%", "motion": "turns H₂PO₄ groups"}, {"frequency_cm-1": 322, "symmetry": "A1u", "relative_intensity": null, "raman_active": false, "kinetic_energy": "O 82%, H 17%", "motion": "bends H₂PO₄ groups"}, {"frequency_cm-1": 324, "symmetry": "Eu (⊥ c)", "relative_intensity": 16, "raman_active": false, "kinetic_energy": "O 77%"}, {"frequency_cm-1": 337, "symmetry": "Eg", "relative_intensity": null, "raman_active": true, "kinetic_energy": "O 72%, H 26%", "motion": "bends H₂PO₄ groups"}, {"frequency_cm-1": 343, "symmetry": "A1g", "relative_intensity": null, "raman_active": true, "kinetic_energy": "O 68%, H 28%", "motion": "bends H₂PO₄ groups"}, {"frequency_cm-1": 344, "symmetry": "A2u (∥ c)", "relative_intensity": 16, "raman_active": false, "kinetic_energy": "O 54%, Fe 31%", "motion": "stretches Fe–O"}, {"frequency_cm-1": 359, "symmetry": "A1u", "relative_intensity": null, "raman_active": false, "kinetic_energy": "O 83%", "motion": "bends H₂PO₄ groups"}, {"frequency_cm-1": 361, "symmetry": "Eu (⊥ c)", "relative_intensity": 3, "raman_active": false, "kinetic_energy": "O 74%", "motion": "bends H₂PO₄ groups"}, {"frequency_cm-1": 370, "symmetry": "Eu (⊥ c)", "relative_intensity": 6, "raman_active": false, "kinetic_energy": "O 82%", "motion": "bends H₂PO₄ groups"}, {"frequency_cm-1": 375, "symmetry": "Eg", "relative_intensity": null, "raman_active": true, "kinetic_energy": "O 90%", "motion": "bends H₂PO₄ groups"}, {"frequency_cm-1": 375, "symmetry": "A2g", "relative_intensity": null, "raman_active": false, "kinetic_energy": "O 75%, P 23%"}, {"frequency_cm-1": 381, "symmetry": "A1g", "relative_intensity": null, "raman_active": true, "kinetic_energy": "O 93%", "motion": "bends H₂PO₄ groups"}, {"frequency_cm-1": 421, "symmetry": "A2u (∥ c)", "relative_intensity": 0, "raman_active": false, "kinetic_energy": "O 51%, H 27%, P 22%", "motion": "bends H₂PO₄ groups"}, {"frequency_cm-1": 434, "symmetry": "A2g", "relative_intensity": null, "raman_active": false, "kinetic_energy": "O 44%, H 42%", "motion": "bends H₂PO₄ groups"}, {"frequency_cm-1": 453, "symmetry": "Eu (⊥ c)", "relative_intensity": 2, "raman_active": false, "kinetic_energy": "O 39%, H 29%, P 25%", "motion": "bends H₂PO₄ groups"}, {"frequency_cm-1": 454, "symmetry": "Eg", "relative_intensity": null, "raman_active": true, "kinetic_energy": "O 43%, H 39%, P 18%", "motion": "bends H₂PO₄ groups"}, {"frequency_cm-1": 476, "symmetry": "Eu (⊥ c)", "relative_intensity": 5, "raman_active": false, "kinetic_energy": "O 70%, P 18%", "motion": "bends H₂PO₄ groups"}, {"frequency_cm-1": 483, "symmetry": "Eg", "relative_intensity": null, "raman_active": true, "kinetic_energy": "O 57%, H 24%, P 19%", "motion": "bends H₂PO₄ groups"}, {"frequency_cm-1": 489, "symmetry": "A2u (∥ c)", "relative_intensity": 3, "raman_active": false, "kinetic_energy": "O 67%, P 22%", "motion": "bends H₂PO₄ groups"}, {"frequency_cm-1": 498, "symmetry": "A2g", "relative_intensity": null, "raman_active": false, "kinetic_energy": "O 61%, H 20%, P 19%", "motion": "bends H₂PO₄ groups"}, {"frequency_cm-1": 516, "symmetry": "Eg", "relative_intensity": null, "raman_active": true, "kinetic_energy": "O 46%, H 43%", "motion": "bends H₂PO₄ groups"}, {"frequency_cm-1": 520, "symmetry": "Eg", "relative_intensity": null, "raman_active": true, "kinetic_energy": "H 74%, O 19%", "motion": "bends H₂PO₄ groups"}, {"frequency_cm-1": 537, "symmetry": "Eu (⊥ c)", "relative_intensity": 4, "raman_active": false, "kinetic_energy": "H 66%, O 27%", "motion": "bends H₂PO₄ groups"}, {"frequency_cm-1": 550, "symmetry": "Eu (⊥ c)", "relative_intensity": 30, "raman_active": false, "kinetic_energy": "H 56%, O 38%", "motion": "bends H₂PO₄ groups"}, {"frequency_cm-1": 553, "symmetry": "A1g", "relative_intensity": null, "raman_active": true, "kinetic_energy": "O 75%, P 20%", "motion": "bends H₂PO₄ groups"}, {"frequency_cm-1": 558, "symmetry": "A1u", "relative_intensity": null, "raman_active": false, "kinetic_energy": "O 75%, P 16%", "motion": "bends H₂PO₄ groups"}, {"frequency_cm-1": 560, "symmetry": "Eg", "relative_intensity": null, "raman_active": true, "kinetic_energy": "O 81%, P 17%", "motion": "bends H₂PO₄ groups"}, {"frequency_cm-1": 566, "symmetry": "A2g", "relative_intensity": null, "raman_active": false, "kinetic_energy": "H 47%, O 46%", "motion": "bends H₂PO₄ groups"}, {"frequency_cm-1": 569, "symmetry": "Eu (⊥ c)", "relative_intensity": 0, "raman_active": false, "kinetic_energy": "O 59%, H 23%", "motion": "bends H₂PO₄ groups"}, {"frequency_cm-1": 570, "symmetry": "A1g", "relative_intensity": null, "raman_active": true, "kinetic_energy": "H 68%, O 31%", "motion": "bends H₂PO₄ groups"}, {"frequency_cm-1": 590, "symmetry": "A2u (∥ c)", "relative_intensity": 3, "raman_active": false, "kinetic_energy": "H 69%, O 25%", "motion": "bends H₂PO₄ groups"}, {"frequency_cm-1": 637, "symmetry": "A1u", "relative_intensity": null, "raman_active": false, "kinetic_energy": "H 78%, O 21%", "motion": "bends H₂PO₄ groups"}, {"frequency_cm-1": 883, "symmetry": "Eu (⊥ c)", "relative_intensity": 14, "raman_active": false, "kinetic_energy": "O 81%", "motion": "stretches P–O symmetrically"}, {"frequency_cm-1": 888, "symmetry": "A1u", "relative_intensity": null, "raman_active": false, "kinetic_energy": "O 82%", "motion": "stretches P–O symmetrically"}, {"frequency_cm-1": 904, "symmetry": "Eg", "relative_intensity": null, "raman_active": true, "kinetic_energy": "O 89%", "motion": "stretches P–O symmetrically"}, {"frequency_cm-1": 905, "symmetry": "A1g", "relative_intensity": null, "raman_active": true, "kinetic_energy": "O 88%", "motion": "stretches P–O symmetrically"}, {"frequency_cm-1": 939, "symmetry": "Eu (⊥ c)", "relative_intensity": 17, "raman_active": false, "kinetic_energy": "O 56%, P 34%", "motion": "stretches P–O antisymmetrically"}, {"frequency_cm-1": 946, "symmetry": "A2u (∥ c)", "relative_intensity": 36, "raman_active": false, "kinetic_energy": "O 55%, P 36%", "motion": "stretches P–O antisymmetrically"}, {"frequency_cm-1": 991, "symmetry": "Eg", "relative_intensity": null, "raman_active": true, "kinetic_energy": "O 55%, P 42%", "motion": "stretches P–O antisymmetrically"}, {"frequency_cm-1": 992, "symmetry": "Eu (⊥ c)", "relative_intensity": 7, "raman_active": false, "kinetic_energy": "H 56%, O 41%", "motion": "bends H₂PO₄ groups"}, {"frequency_cm-1": 1005, "symmetry": "A2g", "relative_intensity": null, "raman_active": false, "kinetic_energy": "O 46%, P 40%", "motion": "stretches P–O antisymmetrically"}, {"frequency_cm-1": 1013, "symmetry": "A1u", "relative_intensity": null, "raman_active": false, "kinetic_energy": "H 64%, O 35%", "motion": "bends H₂PO₄ groups"}, {"frequency_cm-1": 1023, "symmetry": "A2u (∥ c)", "relative_intensity": 3, "raman_active": false, "kinetic_energy": "O 44%, H 41%"}, {"frequency_cm-1": 1045, "symmetry": "Eg", "relative_intensity": null, "raman_active": true, "kinetic_energy": "H 70%, O 24%", "motion": "bends H₂PO₄ groups"}, {"frequency_cm-1": 1053, "symmetry": "A1g", "relative_intensity": null, "raman_active": true, "kinetic_energy": "H 84%", "motion": "bends H₂PO₄ groups"}, {"frequency_cm-1": 1055, "symmetry": "Eu (⊥ c)", "relative_intensity": 2, "raman_active": false, "kinetic_energy": "H 65%, O 24%", "motion": "bends H₂PO₄ groups"}, {"frequency_cm-1": 1067, "symmetry": "Eg", "relative_intensity": null, "raman_active": true, "kinetic_energy": "H 74%, O 24%", "motion": "bends H₂PO₄ groups"}, {"frequency_cm-1": 1070, "symmetry": "A2g", "relative_intensity": null, "raman_active": false, "kinetic_energy": "H 50%, O 41%", "motion": "bends H₂PO₄ groups"}, {"frequency_cm-1": 1082, "symmetry": "A1u", "relative_intensity": null, "raman_active": false, "kinetic_energy": "O 50%, P 30%, H 20%", "motion": "stretches P–O symmetrically"}, {"frequency_cm-1": 1090, "symmetry": "Eu (⊥ c)", "relative_intensity": 80, "raman_active": false, "kinetic_energy": "O 51%, P 34%", "motion": "stretches P–O"}, {"frequency_cm-1": 1097, "symmetry": "Eg", "relative_intensity": null, "raman_active": true, "kinetic_energy": "O 63%, P 36%", "motion": "stretches P–O symmetrically"}, {"frequency_cm-1": 1128, "symmetry": "A1g", "relative_intensity": null, "raman_active": true, "kinetic_energy": "O 69%, P 25%", "motion": "stretches P–O symmetrically"}, {"frequency_cm-1": 1139, "symmetry": "Eg", "relative_intensity": null, "raman_active": true, "kinetic_energy": "P 37%, O 36%, H 27%", "motion": "stretches P–O antisymmetrically"}, {"frequency_cm-1": 1160, "symmetry": "Eu (⊥ c)", "relative_intensity": 45, "raman_active": false, "kinetic_energy": "O 41%, P 39%, H 20%", "motion": "stretches P–O"}, {"frequency_cm-1": 1190, "symmetry": "A2u (∥ c)", "relative_intensity": 65, "raman_active": false, "kinetic_energy": "P 39%, H 31%, O 30%", "motion": "stretches P–O antisymmetrically"}, {"frequency_cm-1": 1297, "symmetry": "A2g", "relative_intensity": null, "raman_active": false, "kinetic_energy": "O 40%, P 38%, H 21%", "motion": "stretches P–O antisymmetrically"}, {"frequency_cm-1": 3613, "symmetry": "A2u (∥ c)", "relative_intensity": 5, "raman_active": false, "kinetic_energy": "H 94%", "motion": "stretches O–H"}, {"frequency_cm-1": 3614, "symmetry": "A2g", "relative_intensity": null, "raman_active": false, "kinetic_energy": "H 94%", "motion": "stretches O–H"}, {"frequency_cm-1": 3616, "symmetry": "Eg", "relative_intensity": null, "raman_active": true, "kinetic_energy": "H 94%", "motion": "stretches O–H"}, {"frequency_cm-1": 3619, "symmetry": "Eu (⊥ c)", "relative_intensity": 100, "raman_active": false, "kinetic_energy": "H 94%", "motion": "stretches O–H"}, {"frequency_cm-1": 3622, "symmetry": "A1g", "relative_intensity": null, "raman_active": true, "kinetic_energy": "H 94%", "motion": "stretches O–H"}, {"frequency_cm-1": 3623, "symmetry": "A1u", "relative_intensity": null, "raman_active": false, "kinetic_energy": "H 94%", "motion": "stretches O–H"}, {"frequency_cm-1": 3632, "symmetry": "Eg", "relative_intensity": null, "raman_active": true, "kinetic_energy": "H 94%", "motion": "stretches O–H"}, {"frequency_cm-1": 3640, "symmetry": "Eu (⊥ c)", "relative_intensity": 2, "raman_active": false, "kinetic_energy": "H 94%", "motion": "stretches O–H"}]}, "ground_state": {"method": "r²SCAN+U", "program": "dft", "energy_above_hull_meV_per_atom": 22, "magnetic_order": "antiferromagnetic"}, "notes_on_the_results": {"notes": ["The Born charges, as means over directions and each element's atoms, are 3.76 for Fe, 0.53 for H, 3.49 for P and −1.45 for O. A line's dipole needn't follow from the mean Born charges, since their principal values run from 2.78 to 4.89 for P and from −3.18 to −0.62 for O.", "The lowest vibration at Γ, at 18i cm⁻¹, is too near zero to tell whether the crystal would distort.", "The remaining notes are on the crystal's structure and ground state.", "The crystal's relaxation moved far from the starting structure."]}, "run_times": {"this_property": ["r²SCAN+U finite-difference Γ-point phonons with their ground state (44 atoms, 16 k-points, spin-polarised): 7.4 min on 16 vCPUs (AMD EPYC).", "r²SCAN+U single point with Berry-phase polarisation, 23 runs (44 atoms, 3×3×3 k-mesh, spin-polarised): 8 to 41 s each on 16 vCPUs, summing to 8.7 min.", "HSE06 single point (44 atoms, 9 k-points, spin-polarised): 27 s on 16 vCPUs (AMD EPYC).", "HSE06 DFPT permittivity and Born charges with their ground state (44 atoms, 9 k-points, further k-points of its own for the field's response, spin-polarised): 4.6 min on 32 vCPUs (AMD EPYC).", "Together these used 6.9 vCPU-hours."]}}